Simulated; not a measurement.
{"formula": "K2UZr2Te6", "space_group": "C2/m", "property": "altermagnetism and spin splitting", "method": {"name": "r²SCAN+rVV10", "program": "dft", "known_error": "Its classing of a given order agreed with a second analysis for all 137 antiferromagnets in our tests, so it is as sure as the calculated order and structure."}, "notes": ["These values belong to the calculated collinear order, which may well not be the real one, and another order would have others.", "The values leave out spin–orbit coupling.", "The remaining notes are on the crystal's structure and ground state.", "A partly filled 5f shell has several states in r²SCAN, and a calculation can end in one that is up to 0.1 eV per atom above the lowest, with another gap and another ranking of the magnetic orders. In our tests, r²SCAN's volumes for metals with moments on uranium ran from 4% too small to 7% too large.", "The moments on uranium are the spins alone, without the orbital moment, which opposes the spin and is usually as large or larger. The real moments on uranium, and their order, may be quite different, and in many such metals they vanish.", "DFT can miss strong correlation in the 5f bands of uranium, so the real states at the Fermi level may be quite different.", "r²SCAN+rVV10 can give a metal moments that are too large, or that the real one lacks, and can choose the wrong order."], "caution": "The crystal's structure or ground state is in some doubt; see the notes after the results.", "values": {"is_altermagnet": false, "largest_spin_moment_within_a_sphere_μB": 2.58}, "structure": {"cell": {"a": 7.279, "b": 12.683, "c": 8.688, "beta": 105.56}, "sites": [["K", "4g", 0, 0.16, 0], ["U", "2c", 0, 0, 0.5], ["Zr", "4h", 0, 0.3323, 0.5], ["Te", "4i", 0.2889, 0, 0.2909], ["Te", "8j", 0.2434, 0.1741, 0.7092]], "relaxed_in": "r²SCAN+rVV10", "starting_structure": "a calculated one from the Alexandria database"}, "ground_state": {"method": "r²SCAN+rVV10", "program": "dft", "energy_above_hull_meV_per_atom": 25, "magnetic_order": "antiferromagnetic", "kind_of_order_is_decided_in_this_method": false}, "notes_on_the_results": {"notes": ["In the calculated order, spins are parallel out to 8.47 Å, and opposed in all of the U–U pairs at 8.69 Å and in all of the Zr–Zr pairs at 8.69 Å. The real crystal's pattern can be another.", "It isn't an altermagnet, since a translation takes one spin's atoms to the other's, which makes the two spins' bands the same at every k-point. None of the orders that were searched is one.", "The remaining notes are on the crystal's structure and ground state.", "The magnetic order is undecided, since the lowest states are too close to rank with confidence."]}}